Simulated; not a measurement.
{"formula": "Rb4I3Br", "space_group": "Cmmm", "property": "band gap", "method": {"name": "HSE06, without phonons or spin–orbit coupling, but for the values that name the coupling", "program": "dft"}, "notes": ["The change that spin–orbit coupling makes to the gap is from HSE06 made self-consistent with it."], "values": {"band_gap_eV": 4.87, "gap_type": "direct", "valence_top_at": "Γ", "conduction_bottom_at": "Γ", "least_direct_gap_eV": 4.87, "band_gap_with_spin_orbit_eV": 4.56, "least_direct_gap_with_spin_orbit_eV": 4.56}, "structure": {"cell": {"a": 10.177, "b": 14.387, "c": 5.085}, "sites": [["Rb", "4g", 0.2383, 0, 0], ["Rb", "4j", 0, 0.2438, 0.5], ["I", "2c", 0.5, 0, 0.5], ["I", "4e", 0.25, 0.25, 0], ["Br", "2d", 0, 0, 0.5]], "relaxed_in": "r²SCAN+rVV10", "starting_structure": "a calculated one from the Alexandria database"}, "ground_state": {"method": "r²SCAN+rVV10", "program": "dft", "energy_above_hull_meV_per_atom": 7, "band_gap_eV": 4.35, "band_gap_with_spin_orbit_eV": 4.07, "magnetic_order": "none"}, "notes_on_the_results": {"on_the_method": {"known_error": "In our tests on ten ionic halides to which it gave 4 to 6 eV, HSE06 was 1.1 to 2.6 eV narrower than the measured band gap."}}, "run_times": {"this_property": ["HSE06 single point, 2 runs (8 atoms): 7 s (12 k-points) and 11 s (16 k-points) on 16 vCPUs (Intel Xeon).", "HSE06+SOC single point (8 atoms, 12 k-points): 26 s on 16 vCPUs (Intel Xeon).", "Together these used 12 vCPU-minutes."]}}